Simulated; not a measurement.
{"formula": "LaAl2", "space_group": "Fd-3m", "property": "relaxed structure and ground state", "method": {"name": "vdW-DF-cx", "program": "VASP 6.6.1", "in_general": "The crystal is relaxed with density functional theory in VASP, a plane-wave PAW code, using vdW-DF-cx, a nonlocal van der Waals functional, with spin. DFT starts from a learned potential's guess (PET-MAD or PET-OMat) where that lies near the starting structure, and from the starting structure too where the guess goes far. A few collinear magnetic orders are tried wherever a moment survives, and the relaxation keeps the starting symmetry unless such an order lowers it. All this is at 0 K, for perfectly ordered crystals, without zero-point energy, spin–orbit coupling or a Hubbard U. VASP gives the energies, forces and stresses, and our own optimiser moves the atoms and the cell, with the stress corrected for the finite cutoff."}, "values": {"volume_Å3_per_atom": 21.95, "density_g_per_cm3": 4.86, "formation_energy_eV_per_atom": -0.516, "band_gap_eV": 0.0, "magnetic_order": "none"}, "structure": {"origin_choice": 2, "cell": {"a": 8.076}, "sites": [["La", "8a", 0.125, 0.125, 0.125], ["Al", "16d", 0.5, 0.5, 0.5]], "relaxed_in": "vdW-DF-cx", "starting_structure": "a calculated one from the Materials Project", "before_relaxation": {"space_group": "Fd-3m", "origin_choice": 2, "cell": {"a": 8.129}, "sites": [["La", "8a", 0.125, 0.125, 0.125], ["Al", "16d", 0.5, 0.5, 0.5]]}}, "notes_on_the_results": {"notes": ["Relaxed LaAl₂: space group Fd-3m, 6 atoms in the primitive cell, 21.95 Å³ per atom, 4.86 g/cm³", "Neighbours: La has 12 Al at 3.35 Å and 4 La at 3.50 Å. Al has 6 Al at 2.86 Å and 6 La at 3.35 Å [icosahedron].", "Formation energy: −0.516 eV per atom, from double hcp La (space group P6_3/mmc) and fcc Al (space group Fm-3m).", "Magnetism: no moments. No lower state came from starting with parallel spins.", "Band gap (vdW-DF-cx): none, so it is a metal. The density of states at the Fermi level, averaged over about 0.1 eV, is 0.67 per eV per atom."]}, "run_times": {"this_calculation": ["VASP, vdW-DF-cx single point, 4 runs (6 atoms): from 19 s (6×6×6 k-mesh, light settings) to 32 s (6×6×6 k-mesh, spin-polarised, light settings) on 16 vCPUs, summing to 1.7 min.", "The learned potential PET-OMat, finite-difference Hessian to precondition DFT's relaxation (6 atoms): 9 s on 4 vCPUs (Intel Xeon).", "VASP, vdW-DF-cx relaxation (6 atoms, 5×5×5 k-mesh, 3 steps): 58 s on 16 vCPUs (Intel Xeon).", "VASP, vdW-DF-cx single point with band energies (6 atoms, 7×7×7 k-mesh, bands at 47 k-points): 38 s on 16 vCPUs (Intel Xeon).", "Together these used 54 vCPU-minutes."]}}